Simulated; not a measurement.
{"formula": "Cu2ZnSnSe4", "space_group": "I-42m", "property": "the optical frequencies, with the atoms that move in each", "method": {"name": "lattice dynamics at Γ, starting from the crystal as relaxed in r²SCAN+rVV10", "program": "our DFT code", "run_in": "r²SCAN+rVV10", "as_run": ["Our DFT code calculated the vibrations at Γ from displacements in r²SCAN+rVV10, for the relaxed crystal."], "in_general": "The harmonic frequencies at the zone centre of the primitive cell are calculated in the ground state's own method and magnetic order, for a metal or an insulator. They leave out the longitudinal shift, anharmonicity and the rest of the zone, so they can't show that a crystal is stable. Against 15 or more crystals' measurements, r²SCAN's and HSE06's highest frequency was typically 2 or 3% off, more if soft. Our DFT code gives the force constants, or VASP the forces on displaced atoms, from which our own scripts take them. The scripts impose the crystal's symmetry and the acoustic sum rule, and find the modes."}, "notes": ["Our DFT code calculated the vibrations at Γ from displacements in r²SCAN+rVV10, for the relaxed crystal."], "values": {"lowest_optical_vibration_at_Γ_in_cm⁻¹": 56, "highest_vibration_at_Γ_without_the_longitudinal_shift_in_cm⁻¹": 232}, "structure": {"cell": {"a": 5.662, "c": 11.362}, "sites": [["Cu", "4d", 0, 0.5, 0.25], ["Zn", "2a", 0, 0, 0], ["Sn", "2b", 0, 0, 0.5], ["Se", "8i", 0.2407, 0.2407, 0.1345]], "relaxed_in": "r²SCAN+rVV10", "starting_structure": "a calculated one from the Materials Project"}, "notes_on_the_results": {"notes": ["Optical vibrations at Γ in cm⁻¹, each with the element that has the largest share of its kinetic energy: 56 (×2, 37% Se), 66 (73% Cu), 79 (34% Sn), 85 (×2, 36% Se), 150 (79% Cu), 154 (×2, 60% Cu), 178 (100% Se), 179 (100% Se), 187 (×2, 49% Se), 190 (100% Se), 201 (×2, 62% Se), 208 (73% Se), 220 (×2, 60% Se), 223 (50% Zn), 232 (60% Se).", "Each element's frequency in cm⁻¹, if one of its atoms moved in every primitive cell, all in step, with the other atoms held, as a root mean square over sites and directions: Cu 134, Zn 154, Sn 155 and Se 169. The root mean square of all the frequencies at Γ, with the three acoustic ones as zero, is 158 cm⁻¹."], "on_the_method": {"caveats": ["This is the stannite ordering. Neutron studies find the kesterite ordering, with Cu and Zn partly mixed."]}}, "run_times": {"this_calculation": ["Our DFT code, r²SCAN+rVV10 finite-difference Γ-point phonons with their ground state (8 atoms, 432 k-points): 3.3 min on 16 vCPUs (AMD EPYC)."]}}